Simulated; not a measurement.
{"formula": "GaZrMoO6", "space_group": "P4_2nm", "property": "infrared spectrum", "method": {"name": "r²SCAN+U (U = 2.7 eV on Mo), from the harmonic vibrations at Γ and the Born charges, with those charges from Berry phases, and with the electronic permittivity in HSE06", "program": "dft", "known_error": "In our tests of r²SCAN on 200 measured infrared and Raman lines of 41 crystals, half of the frequencies were within 1.6% and nine in ten within 7%, soft ones worst, but no intensity was compared with a measurement; none of those tests was on a magnet."}, "notes": ["In our tests HSE06's electronic permittivity was 5% below the measured one in MnO, and 7 to 25% below PBEsol+U's in four oxides.", "By symmetry, the optical modes are 3B1 + 9B2, seen in Raman spectra alone; 8A1 + 14E, seen in both Raman and infrared spectra; and 3A2, seen in neither.", "Only a few kinds of bond are examined in naming a mode's motion, so it may also stretch others.", "The lines are at their harmonic, transverse frequencies. Stability away from Γ wasn't calculated. Intensities are areas, averaged over directions and for a mole of the formula as it's written. A relative one has the largest as 100, and is null where symmetry forbids the line. Brackets give the direction of the field that is absorbed. Only the main shares of the kinetic energy are given.", "The remaining notes are on the crystal's structure and ground state.", "The gap in r²SCAN+U may be too narrow, but a U on Mo or W can also open a gap in a crystal that is really a metal.", "r²SCAN+U can choose the wrong magnetic order, or give one to a crystal that really has none.", "A U can give moments to a compound with one d electron that really has none, as it does the metal SrVO₃, and VO₂, whose ions really pair."], "values": {"infrared_active_lines": 22, "strongest_line_cm-1": 475, "its_intensity_km_per_mol": 2591, "total_intensity_km_per_mol": 14022, "highest_polar_longitudinal_frequency_cm-1": 799, "lines": [{"frequency_cm-1": 49, "symmetry": "E (⊥ c)", "relative_intensity": 43, "raman_active": true, "kinetic_energy": "Zr 59%, Mo 23%, O 16%"}, {"frequency_cm-1": 116, "symmetry": "E (⊥ c)", "relative_intensity": 16, "raman_active": true, "kinetic_energy": "Ga 66%, Zr 16%"}, {"frequency_cm-1": 131, "symmetry": "B2", "relative_intensity": null, "raman_active": true, "kinetic_energy": "Zr 34%, Ga 31%, Mo 28%"}, {"frequency_cm-1": 136, "symmetry": "B1", "relative_intensity": null, "raman_active": true, "kinetic_energy": "O 100%"}, {"frequency_cm-1": 152, "symmetry": "E (⊥ c)", "relative_intensity": 61, "raman_active": true, "kinetic_energy": "O 52%, Mo 28%, Zr 18%"}, {"frequency_cm-1": 215, "symmetry": "A2", "relative_intensity": null, "raman_active": false, "kinetic_energy": "O 100%"}, {"frequency_cm-1": 229, "symmetry": "E (⊥ c)", "relative_intensity": 4, "raman_active": true, "kinetic_energy": "Ga 59%, Zr 25%"}, {"frequency_cm-1": 234, "symmetry": "A2", "relative_intensity": null, "raman_active": false, "kinetic_energy": "O 100%"}, {"frequency_cm-1": 248, "symmetry": "A1 (∥ c)", "relative_intensity": 36, "raman_active": true, "kinetic_energy": "Zr 64%, Ga 18%, O 17%"}, {"frequency_cm-1": 252, "symmetry": "B2", "relative_intensity": null, "raman_active": true, "kinetic_energy": "Zr 53%, Ga 20%, O 17%"}, {"frequency_cm-1": 270, "symmetry": "B2", "relative_intensity": null, "raman_active": true, "kinetic_energy": "Mo 41%, Ga 40%, O 19%"}, {"frequency_cm-1": 272, "symmetry": "E (⊥ c)", "relative_intensity": 53, "raman_active": true, "kinetic_energy": "Mo 53%, O 42%"}, {"frequency_cm-1": 275, "symmetry": "E (⊥ c)", "relative_intensity": 18, "raman_active": true, "kinetic_energy": "O 47%, Zr 24%, Ga 16%"}, {"frequency_cm-1": 275, "symmetry": "A1 (∥ c)", "relative_intensity": 59, "raman_active": true, "kinetic_energy": "Ga 61%, O 30%", "motion": "stretches Ga–O"}, {"frequency_cm-1": 289, "symmetry": "E (⊥ c)", "relative_intensity": 0, "raman_active": true, "kinetic_energy": "O 84%"}, {"frequency_cm-1": 318, "symmetry": "E (⊥ c)", "relative_intensity": 5, "raman_active": true, "kinetic_energy": "O 37%, Mo 30%, Ga 20%"}, {"frequency_cm-1": 334, "symmetry": "A1 (∥ c)", "relative_intensity": 70, "raman_active": true, "kinetic_energy": "Mo 62%, O 33%", "motion": "stretches Mo–O"}, {"frequency_cm-1": 344, "symmetry": "B1", "relative_intensity": null, "raman_active": true, "kinetic_energy": "O 100%"}, {"frequency_cm-1": 384, "symmetry": "B1", "relative_intensity": null, "raman_active": true, "kinetic_energy": "O 100%"}, {"frequency_cm-1": 404, "symmetry": "E (⊥ c)", "relative_intensity": 0, "raman_active": true, "kinetic_energy": "O 95%"}, {"frequency_cm-1": 415, "symmetry": "E (⊥ c)", "relative_intensity": 1, "raman_active": true, "kinetic_energy": "O 95%"}, {"frequency_cm-1": 421, "symmetry": "A2", "relative_intensity": null, "raman_active": false, "kinetic_energy": "O 100%"}, {"frequency_cm-1": 454, "symmetry": "E (⊥ c)", "relative_intensity": 2, "raman_active": true, "kinetic_energy": "O 94%"}, {"frequency_cm-1": 458, "symmetry": "B2", "relative_intensity": null, "raman_active": true, "kinetic_energy": "O 96%"}, {"frequency_cm-1": 460, "symmetry": "A1 (∥ c)", "relative_intensity": 4, "raman_active": true, "kinetic_energy": "O 97%", "motion": "stretches Ga–O and Mo–O"}, {"frequency_cm-1": 475, "symmetry": "E (⊥ c)", "relative_intensity": 100, "raman_active": true, "kinetic_energy": "O 96%", "motion": "stretches Mo–O"}, {"frequency_cm-1": 512, "symmetry": "B2", "relative_intensity": null, "raman_active": true, "kinetic_energy": "O 97%", "motion": "stretches Ga–O and Mo–O"}, {"frequency_cm-1": 554, "symmetry": "E (⊥ c)", "relative_intensity": 47, "raman_active": true, "kinetic_energy": "O 95%", "motion": "stretches Mo–O"}, {"frequency_cm-1": 554, "symmetry": "A1 (∥ c)", "relative_intensity": 0, "raman_active": true, "kinetic_energy": "O 98%"}, {"frequency_cm-1": 589, "symmetry": "E (⊥ c)", "relative_intensity": 15, "raman_active": true, "kinetic_energy": "O 95%", "motion": "stretches Ga–O"}, {"frequency_cm-1": 591, "symmetry": "A1 (∥ c)", "relative_intensity": 6, "raman_active": true, "kinetic_energy": "O 98%"}, {"frequency_cm-1": 601, "symmetry": "B2", "relative_intensity": null, "raman_active": true, "kinetic_energy": "O 93%"}, {"frequency_cm-1": 665, "symmetry": "B2", "relative_intensity": null, "raman_active": true, "kinetic_energy": "O 86%"}, {"frequency_cm-1": 691, "symmetry": "A1 (∥ c)", "relative_intensity": 0, "raman_active": true, "kinetic_energy": "O 100%", "motion": "stretches Ga–O"}, {"frequency_cm-1": 695, "symmetry": "B2", "relative_intensity": null, "raman_active": true, "kinetic_energy": "O 87%", "motion": "stretches Mo–O"}, {"frequency_cm-1": 787, "symmetry": "A1 (∥ c)", "relative_intensity": 2, "raman_active": true, "kinetic_energy": "O 100%", "motion": "stretches Mo–O"}, {"frequency_cm-1": 818, "symmetry": "B2", "relative_intensity": null, "raman_active": true, "kinetic_energy": "O 99%", "motion": "stretches Mo–O"}]}, "structure": {"cell": {"a": 4.663, "c": 9.373}, "sites": [["Ga", "2a", 0, 0, 0], ["Zr", "2a", 0, 0, 0.3385], ["Mo", "2a", 0, 0, 0.6686], ["O", "4c", 0.1868, 0.1868, 0.833], ["O", "4c", 0.2026, 0.2026, 0.5049], ["O", "4c", 0.2088, 0.2088, 0.1598]], "relaxed_in": "r²SCAN+U (U = 2.7 eV on Mo)", "starting_structure": "a calculated one from the Alexandria database"}, "ground_state": {"method": "r²SCAN+U", "program": "dft", "energy_above_hull_meV_per_atom": 61, "magnetic_order": "antiferromagnetic"}, "notes_on_the_results": {"notes": ["The Born charges, as means over directions and each element's atoms, are 3.92 for Ga, 6.07 for Zr, 6.80 for Mo and −2.80 for O. A line's dipole needn't follow from the mean Born charges, since their principal values run from 5.07 to 8.18 for Mo and from −5.31 to −1.30 for O."]}, "run_times": {"this_property": ["r²SCAN+U finite-difference Γ-point phonons with their ground state (18 atoms, 64 k-points, spin-polarised): 7.1 min on 16 vCPUs (Intel Xeon).", "r²SCAN+U single point with Berry-phase polarisation, 22 runs (18 atoms, 147 k-points, spin-polarised): 14 to 45 s each on 16 vCPUs (Intel Xeon), summing to 10 min.", "HSE06 single point (18 atoms, 32 k-points, spin-polarised): 2.3 min on 16 vCPUs (Intel Xeon).", "HSE06 DFPT permittivity and Born charges with their ground state (18 atoms, 32 k-points, further k-points of its own for the field's response, spin-polarised): 7.5 min on 32 vCPUs (Intel Xeon).", "Together these used 9.2 vCPU-hours."]}}